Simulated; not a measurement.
{"material": "amorphous SiO₂/largely crystalline HfO₂ with an oxide layer of 75% Pm and 25% Sn", "family": "dipole layers between amorphous silica and largely crystalline hafnia", "design": {"dopant": "Sn", "codopant": "Pm", "share": 75}, "added_cations_1e14_per_cm2": {"Pm": 5.44, "Sn": 1.81}, "method": "Learned potentials made this structure. NEP89 quenched the two films, and PET-MAD relaxed them, and then, with every mass set to 25 u, melted the middle of the stack at 5000 K, held it at 3200 K for 4.5 ps, cooled it to 1400 K in 9 ps and then to 100 K, and relaxed it. r²SCAN in our DFT code at 500 eV (PAW, Γ point, dipole correction) then relaxed it for up to 12 steps, towards 0.12 eV/Å. Atoms tagged 0 stayed where the potentials put them, and those tagged 2 moved as one body. The undoped stacks' and crystalline oxides' values were calculated beforehand in our DFT code, with the same PAW files. A threshold shift is the vacuum step of a blank, which is the same stack with a layer of HfO₂, less this stack's. The learned potential is poor for open 4f shells, so it melted La in place of Pm, and only the DFT relaxation tells the two apart. There Pm is trivalent, with its 4f electrons held in the core, so their levels are left out of the gap.", "check_against_measurements": "This method missed its check: for six elements, differences between mean shifts were 0.32 V off, where 0.25 was allowed and predicting no change gives 0.44. That supports a large change's direction, and not its size. The other quantities are unchecked. No measured shift was compared for Pm. No measured shift was compared for Sn.", "limits": "There is no silicon channel, gate metal or fixed charge, and the layer was put at the interface by hand. The potentials have no explicit long-range electrostatics. PET-MAD's energies favour large dipoles more than r²SCAN's do, so it probably exaggerates differences between layers. The slab's free faces can set its gap. The melt's height is fixed by an assumed volume for each oxide, which the added thickness mostly repeats.", "note": "This is one small glass. Its step scatters from glass to glass by 0.6 to 1.2 V, depending on the layer, so only the mean of many is a prediction. A state's shares are as our DFT code divides it among the atoms, and another division would give other shares.", "caution": "Some of these results are doubtful; see the notes after them.", "zero_of_the_shifts": "The blank only adds HfO₂ to HfO₂, which should shift nothing, yet its vacuum step lies 0.26 ± 0.05 V from that of the stack with no layer, for an unknown cause. So the zero of these shifts is unsure by about that much, and those from the blank were mostly more negative than the measured ones.", "threshold_shift_of_all_cells_V": {"mean": -0.425, "standard_error": 0.08, "cells": 123, "mean_from_the_stack_with_no_layer": -0.168}, "r2SCAN": {"vacuum_step_hafnia_less_silica_eV": -0.597, "slab_gap_eV": 3.495, "highest_filled_state_shares": {"O": 0.94, "Si": 0.0, "Hf": 0.06, "Pm": 0.0, "Sn": 0.0}, "lowest_empty_state_shares": {"O": 0.58, "Si": 0.03, "Hf": 0.09, "Pm": 0.03, "Sn": 0.27}, "threshold_shift_V": -0.171, "largest_force_left_eV_per_angstrom": 0.076, "dopants": {"Pm": {"effective_coordination_number": 5.53, "oxygen_bond_angstrom": 2.39, "share_of_its_oxygens_on_Si": 0.55, "share_of_its_oxygens_on_Hf": 0.55}, "Sn": {"effective_coordination_number": 4.44, "oxygen_bond_angstrom": 2.004, "share_of_its_oxygens_on_Si": 0.12, "share_of_its_oxygens_on_Hf": 0.75}}, "Si_O_Si_bridges": 41, "oxygens_on_one_Si": 14, "O_O_bonds": 0}, "structure_from_the_learned_potentials": {"cell_angstrom": [10.5, 10.5, 30.0], "elements": "O Si Si O O Si Si O O Si O O O O O O Si Si O O O O O Si O O O O O Si O O Si Si Si O O O O O Si O Si O O Si O Si O O O O O O Si Si Si O Si O Si O O O O O Si Si Si O O O O O Hf O O O O O Hf O Hf O Hf O O O O Hf O O O O O Hf O Hf Hf O Hf O O Hf Hf O O O O Hf O O Hf O O Hf Hf O Hf Hf O Hf Hf O O O Hf O O O O Hf O Hf O O Hf Hf O O O O O O O Pm Pm O O Pm O Sn O O O O Pm Pm Sn Pm O O O O O", "tags": "100010010110110111110011000011111010011100101100100110011100101100100111222212212121221211222221122221211212112212211212111111212112211222111111111111111111111111111", "positions_angstrom": [[9.845, 3.5, 10.156], [0.858, 0.258, 6.825], [0.683, 7.931, 6.477], [0.767, 7.976, 8.108], [7.41, 2.041, 13.42], [5.648, 7.048, 6.732], [1.409, 3.101, 6.89], [4.574, 6.118, 13.264], [6.904, 7.275, 5.68], [3.081, 2.952, 12.42], [8.808, 0.153, 12.163], [8.52, 2.298, 8.353], [5.823, 5.986, 10.929], [6.303, 10.435, 12.1], [2.857, 6.079, 8.197], [2.935, 1.352, 12.585], [0.757, 8.592, 13.83], [7.475, 1.066, 12.168], [10.262, 8.552, 12.45], [0.855, 0.307, 11.54], [10.346, 3.455, 6.632], [1.143, 9.414, 5.943], [0.478, 1.397, 13.911], [10.04, 9.879, 11.532], [4.306, 6.373, 6.076], [8.108, 4.556, 7.131], [7.948, 8.412, 7.764], [8.141, 2.042, 5.88], [7.436, 7.997, 11.402], [8.213, 2.982, 9.771], [7.13, 3.362, 15.898], [1.904, 8.13, 10.075], [4.577, 6.643, 11.755], [8.178, 8.204, 6.144], [6.182, 9.06, 11.262], [1.36, 10.481, 8.348], [1.685, 6.778, 5.949], [1.925, 3.369, 11.211], [6.241, 9.516, 9.712], [1.953, 9.659, 13.592], [8.206, 0.493, 6.433], [6.148, 6.028, 7.88], [9.932, 5.133, 15.258], [6.993, 0.261, 7.528], [1.343, 7.108, 13.615], [1.554, 0.632, 13.019], [1.627, 2.932, 8.477], [8.802, 3.104, 6.956], [9.994, 9.4, 9.976], [5.395, 8.51, 7.461], [6.852, 3.969, 9.382], [8.102, 5.51, 12.127], [3.261, 6.202, 10.899], [9.749, 0.4, 6.947], [2.838, 5.842, 6.603], [1.018, 3.683, 9.878], [7.378, 6.4, 11.005], [4.51, 0.906, 18.085], [6.639, 9.308, 8.196], [1.596, 1.596, 6.257], [2.941, 2.742, 15.454], [2.412, 4.269, 6.317], [4.825, 8.268, 11.645], [7.608, 1.974, 10.826], [9.667, 7.594, 5.954], [8.064, 9.692, 5.438], [2.288, 6.547, 9.656], [0.899, 9.18, 9.198], [7.376, 5.182, 8.448], [8.148, 6.146, 9.551], [2.587, 3.451, 13.954], [1.066, 5.386, 9.846], [4.599, 6.539, 22.75], [4.268, 8.289, 24.561], [3.12, 10.039, 24.135], [7.077, 4.789, 24.515], [9.455, 0.72, 17.275], [9.522, 8.292, 24.558], [7.12, 10.043, 22.556], [9.958, 6.136, 18.41], [0.456, 1.289, 23.029], [6.178, 3.246, 18.551], [5.713, 4.788, 23.037], [8.268, 7.878, 20.477], [3.123, 3.039, 24.133], [1.825, 4.795, 24.511], [0.646, 1.316, 20.895], [7.126, 6.533, 22.554], [8.015, 5.272, 20.086], [7.987, 9.906, 20.581], [4.596, 3.039, 22.742], [4.594, 10.042, 22.751], [9.847, 6.543, 22.745], [1.824, 1.289, 24.501], [9.521, 4.795, 24.562], [1.51, 9.943, 20.258], [4.248, 6.766, 19.972], [8.376, 6.54, 24.138], [5.711, 1.292, 23.04], [9.519, 1.285, 24.557], [8.374, 3.04, 24.143], [6.777, 10.13, 18.998], [1.871, 3.043, 22.549], [7.228, 3.159, 20.267], [5.836, 2.203, 16.903], [7.126, 3.04, 22.557], [8.779, 3.213, 18.841], [9.847, 3.043, 22.753], [9.848, 9.926, 19.688], [2.214, 2.69, 20.504], [9.84, 10.04, 22.74], [7.08, 8.289, 24.507], [4.069, 7.25, 17.938], [1.871, 10.036, 22.548], [1.875, 6.539, 22.549], [0.878, 4.7, 17.71], [9.629, 6.406, 20.33], [4.265, 1.294, 24.561], [6.328, 6.63, 20.362], [3.123, 6.538, 24.136], [3.18, 4.361, 20.556], [4.855, 10.407, 19.949], [2.474, 6.147, 20.521], [9.926, 3.886, 16.373], [0.556, 5.039, 20.905], [1.378, 0.12, 18.34], [0.462, 4.794, 23.034], [5.865, 4.725, 20.997], [1.827, 8.291, 24.505], [10.438, 4.635, 13.812], [0.833, 7.982, 20.775], [8.374, 10.039, 24.137], [7.077, 1.294, 24.516], [9.905, 1.554, 19.014], [5.808, 8.652, 20.926], [4.267, 4.785, 24.556], [0.46, 8.293, 23.03], [5.709, 8.291, 23.037], [8.426, 1.412, 20.509], [3.156, 0.962, 20.508], [4.569, 2.954, 15.512], [5.859, 1.344, 20.926], [8.234, 8.147, 16.968], [3.259, 9.154, 19.41], [4.391, 6.024, 16.494], [9.153, 1.702, 15.294], [10.439, 8.594, 17.281], [2.174, 6.113, 18.495], [2.27, 3.86, 16.429], [7.706, 5.196, 17.427], [6.829, 0.609, 16.176], [3.06, 10.271, 17.22], [0.587, 6.043, 16.028], [4.579, 3.435, 12.26], [8.445, 5.723, 15.231], [2.446, 8.399, 16.832], [10.384, 5.974, 12.104], [2.831, 5.904, 14.947], [6.804, 9.381, 17.139], [6.265, 4.145, 13.734], [1.065, 2.985, 18.85], [10.377, 8.998, 15.078], [6.188, 6.843, 18.393], [4.882, 8.964, 17.055], [2.643, 1.196, 15.812]]}, "structure_after_r2SCAN": {"cell_angstrom": [10.5, 10.5, 30.0], "elements": "O Si Si O O Si Si O O Si O O O O O O Si Si O O O O O Si O O O O O Si O O Si Si Si O O O O O Si O Si O O Si O Si O O O O O O Si Si Si O Si O Si O O O O O Si Si Si O O O O O Hf O O O O O Hf O Hf O Hf O O O O Hf O O O O O Hf O Hf Hf O Hf O O Hf Hf O O O O Hf O O Hf O O Hf Hf O Hf Hf O Hf Hf O O O Hf O O O O Hf O Hf O O Hf Hf O O O O O O O Pm Pm O O Pm O Sn O O O O Pm Pm Sn Pm O O O O O", "tags": "100010010110110111110011000011111010011100101100100110011100101100100111222212212121221211222221122221211212112212211212111111212112211222111111111111111111111111111", "positions_angstrom": [[9.832, 3.528, 10.155], [0.858, 0.258, 6.825], [0.683, 7.931, 6.477], [0.767, 7.976, 8.108], [7.47, 2.025, 13.347], [5.648, 7.048, 6.732], [1.409, 3.101, 6.89], [4.635, 5.964, 13.153], [6.904, 7.275, 5.68], [3.131, 2.853, 12.282], [8.755, 0.028, 12.115], [8.52, 2.298, 8.353], [5.794, 6.029, 10.766], [6.255, 10.426, 12.088], [2.857, 6.079, 8.197], [2.901, 1.265, 12.434], [0.85, 8.401, 13.613], [7.472, 1.012, 12.122], [10.261, 8.399, 12.292], [0.785, 0.224, 11.449], [10.346, 3.455, 6.632], [1.143, 9.414, 5.943], [0.478, 1.26, 13.848], [9.982, 9.773, 11.454], [4.306, 6.373, 6.076], [8.108, 4.556, 7.131], [7.948, 8.412, 7.764], [8.141, 2.042, 5.88], [7.406, 7.976, 11.415], [8.206, 2.976, 9.771], [7.23, 3.303, 15.732], [1.908, 8.142, 10.065], [4.579, 6.601, 11.689], [8.178, 8.204, 6.144], [6.148, 9.036, 11.268], [1.36, 10.481, 8.348], [1.685, 6.778, 5.949], [1.958, 3.351, 11.14], [6.237, 9.488, 9.714], [1.983, 9.532, 13.376], [8.206, 0.493, 6.433], [6.148, 6.028, 7.88], [10.021, 4.998, 15.073], [6.993, 0.261, 7.528], [1.437, 6.925, 13.321], [1.534, 0.532, 12.909], [1.627, 2.932, 8.477], [8.802, 3.104, 6.956], [9.936, 9.359, 9.882], [5.395, 8.51, 7.461], [6.852, 3.969, 9.382], [8.01, 5.454, 12.094], [3.254, 6.176, 10.856], [9.749, 0.4, 6.947], [2.838, 5.842, 6.603], [1.011, 3.686, 9.862], [7.342, 6.392, 10.977], [4.633, 0.78, 17.825], [6.639, 9.308, 8.196], [1.596, 1.596, 6.257], [3.073, 2.627, 15.266], [2.412, 4.269, 6.317], [4.798, 8.236, 11.659], [7.619, 1.913, 10.777], [9.667, 7.594, 5.954], [8.064, 9.692, 5.438], [2.268, 6.556, 9.648], [0.899, 9.18, 9.198], [7.376, 5.182, 8.448], [8.165, 6.141, 9.544], [2.639, 3.368, 13.807], [1.033, 5.4, 9.857], [4.746, 6.409, 22.49], [4.416, 8.159, 24.301], [3.267, 9.909, 23.876], [7.225, 4.659, 24.255], [9.626, 0.563, 17.013], [9.669, 8.162, 24.299], [7.268, 9.913, 22.296], [10.082, 6.013, 18.14], [0.604, 1.16, 22.769], [6.255, 3.15, 18.333], [5.86, 4.659, 22.777], [8.412, 7.741, 20.22], [3.27, 2.909, 23.873], [1.973, 4.665, 24.252], [0.778, 1.194, 20.637], [7.273, 6.403, 22.294], [8.179, 5.118, 19.836], [8.121, 9.766, 20.33], [4.744, 2.909, 22.482], [4.742, 9.912, 22.491], [9.995, 6.413, 22.486], [1.971, 1.16, 24.242], [9.668, 4.665, 24.302], [1.65, 9.817, 20.02], [4.415, 6.638, 19.69], [8.524, 6.41, 23.879], [5.858, 1.162, 22.78], [9.666, 1.155, 24.297], [8.522, 2.91, 23.884], [6.904, 10.032, 18.758], [2.018, 2.913, 22.289], [7.329, 3.01, 20.032], [5.928, 2.12, 16.698], [7.274, 2.91, 22.297], [8.84, 3.037, 18.548], [9.994, 2.914, 22.493], [9.988, 9.797, 19.41], [2.334, 2.588, 20.247], [9.988, 9.91, 22.48], [7.227, 8.159, 24.247], [4.212, 7.084, 17.639], [2.018, 9.907, 22.288], [2.022, 6.409, 22.289], [1.031, 4.598, 17.499], [9.778, 6.279, 20.064], [4.413, 1.164, 24.301], [6.479, 6.49, 20.075], [3.27, 6.408, 23.877], [3.313, 4.248, 20.319], [4.977, 10.273, 19.716], [2.647, 6.045, 20.267], [10.036, 3.732, 16.168], [0.702, 4.91, 20.639], [1.531, -0.038, 18.078], [0.609, 4.664, 22.774], [6.013, 4.594, 20.74], [1.975, 8.162, 24.246], [10.43, 4.485, 13.598], [0.97, 7.858, 20.523], [8.522, 9.909, 23.878], [7.224, 1.164, 24.256], [10.03, 1.424, 18.77], [5.962, 8.522, 20.66], [4.415, 4.655, 24.296], [0.608, 8.163, 22.771], [5.856, 8.161, 22.777], [8.566, 1.271, 20.269], [3.292, 0.87, 20.248], [4.699, 2.871, 15.252], [5.994, 1.223, 20.669], [8.393, 8.092, 16.808], [3.393, 9.023, 19.23], [4.439, 5.898, 16.174], [9.164, 1.728, 15.169], [10.534, 8.67, 17.072], [2.322, 5.994, 18.256], [2.439, 3.736, 16.262], [7.909, 4.984, 17.289], [6.992, 0.563, 15.973], [3.21, 10.119, 16.964], [0.761, 5.84, 15.772], [4.643, 3.298, 12.147], [8.561, 5.632, 15.13], [2.571, 8.261, 16.623], [10.283, 5.88, 11.994], [2.852, 5.692, 14.698], [6.965, 9.314, 16.897], [6.283, 4.047, 13.657], [1.154, 2.862, 18.608], [10.504, 8.729, 14.894], [6.353, 6.589, 18.101], [5.049, 8.84, 16.832], [2.821, 1.068, 15.577]]}, "notes_on_the_results": {"known_limit": "Where our DFT code holds a lanthanide's 4f shell in the core, it uses pslibrary's PAW files with an added f projector. That projector was set by agreement with VASP, so a repeat in VASP isn't wholly independent. "}, "run_times": ["melt and quench of 2 cells with the learned potential PET-MAD, 64 runs (165 atoms): 2,199 to 6,314 s each on 4 vCPUs (AMD EPYC, Intel Xeon).", "r²SCAN relaxation in our DFT code, 126 runs (165 atoms): 157 to 1,215 s each on 16 vCPUs (AMD EPYC, Intel Xeon).", "HSE06 single point in our DFT code, 4 runs (165 atoms): 413 to 1,012 s each on 16 vCPUs (AMD EPYC, Intel Xeon)."]}